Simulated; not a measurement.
{"formula": "Sr2PdAl4Si3", "space_group": "P-4m2", "property": "plasma frequency and Fermi velocity", "method": {"name": "r²SCAN", "program": "The DFT code and BoltzTraP2 26.3.1", "known_error": "In our tests on 28 metals, its plasma frequencies missed the measured ones by 13% in the median and were mostly too high, most of all in the magnets Fe and FeSn, at 1.7 and 2.6 times the measured."}, "notes": ["BoltzTraP2 interpolated the bands from 1650 irreducible k-points. The sums over the Fermi surface are at 300 K, without spin–orbit coupling. The plasma frequency is Drude's, unscreened. All electrons are taken to have one mean free path λ, which isn't calculated. Correlations that make electrons heavier are left out."], "structure": {"cell": {"a": 4.382, "c": 10.451}, "sites": [["Sr", "2g", 0, 0.5, 0.2439], ["Pd", "1a", 0, 0, 0], ["Al", "1c", 0.5, 0.5, 0.5], ["Al", "1d", 0, 0, 0.5], ["Al", "2g", 0, 0.5, 0.8781], ["Si", "1b", 0.5, 0.5, 0], ["Si", "2g", 0, 0.5, 0.6291]], "relaxed_in": "r²SCAN", "starting_structure": "a calculated one from the Alexandria database"}, "values": {"plasma_frequency_eV": 3.68, "rms_fermi_velocity_1e5_m_per_s": 6.82, "resistivity_times_mean_free_path_1e-16_ohm_m2": 27.5, "lowest_plasma_frequency_eV": 1.12, "highest_plasma_frequency_eV": 4.43, "resistivity_times_mean_free_path_along_best_axis_1e-16_ohm_m2": 19.3, "resistivity_times_mean_free_path_along_worst_axis_1e-16_ohm_m2": 190}, "ground_state": {"method": "r²SCAN", "program": "dft", "energy_above_hull_meV_per_atom": 95, "magnetic_order": "none"}, "notes_on_the_results": {"notes": ["The plasma frequency is 4.43 eV in the ab plane and 1.12 along c, with a root mean square of 3.68. On their own k-mesh, these sums have 0.22 states per eV and atom at the Fermi level.", "The resistivity times λ is 19.3 × 10⁻¹⁶ Ω m² in the ab plane and 190 along c, with a harmonic mean of 27.5."]}, "run_times": {"this_property": ["r²SCAN single point with band energies (10 atoms, 256 k-points, bands at 50 k-points): 12 s on 4 vCPUs (AMD EPYC).", "r²SCAN single point with band energies, 8 runs (10 atoms, 256 k-points): from 8 s (bands at 115 k-points) to 41 s (bands at 1,650 k-points) on 16 vCPUs, summing to 2.3 min.", "BoltzTraP2, band interpolation and Boltzmann transport, 5 runs (10 atoms, 5 bands): from 4 s (50 irreducible k-points) to 19 s (1,650 irreducible k-points) on 4 vCPUs (AMD EPYC), summing to 39 s.", "Together these used 40 vCPU-minutes."]}}